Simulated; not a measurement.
{"formula": "BaLaPt2", "space_group": "P4/mmm", "property": "Bader charges", "method": {"name": "r²SCAN, with Bader's analysis of the density", "program": "our DFT code", "known_error": "In our tests on over 100 crystals, our DFT code's and VASP's mean charges of an element differed by 0.01 e in the median, and by about 0.3 e at most, in perchlorates, where our DFT code's match a calculation with all the electrons."}, "notes": ["A Bader charge is not an oxidation state: in a salt it's usually smaller, and in an alloy it also counts how the atoms share the space.", "Our own script averages the atoms' charges, and gives any maximum of the density on a bond between two like atoms of a non-metal or metalloid to those atoms.", "Electrons between the atoms, as in an electride, count as an atom's unless the density has a maximum there.", "The values leave out spin–orbit coupling."], "structure": {"cell": {"a": 3.728, "c": 7.573}, "sites": [["Ba", "1a", 0, 0, 0], ["La", "1b", 0, 0, 0.5], ["Pt", "2h", 0.5, 0.5, 0.292]], "relaxed_in": "r²SCAN", "starting_structure": "a calculated one from the Alexandria database"}, "values": {"mean_charges_e": {"Ba": 1.23, "La": 1.54, "Pt": -1.38}, "mean_basin_volumes_Å3": {"Ba": 25.6, "La": 20.1, "Pt": 29.8}}, "ground_state": {"method": "r²SCAN", "program": "our DFT code", "energy_above_hull_meV_per_atom": 49, "magnetic_order": "none"}, "run_times": {"this_property": ["Our DFT code, r²SCAN single point with Bader charges (4 atoms, 1,944 k-points): 18 s on 4 vCPUs (AMD EPYC)."]}}